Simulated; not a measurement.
{"formula": "C14H16N2S2", "space_group": "P2_1/c", "property": "refractive index and optical absorption", "method": {"name": "r²SCAN+rVV10 by independent particles, moved to HSE06's gap, without excitons, local fields, phonons or spin–orbit coupling", "program": "dft", "known_error": "In our tests on three crystals of molecules or rare-gas atoms the refractive index was 6 to 9% too high, partly because their relaxed cells are denser than the measured ones."}, "notes": ["Local fields, which are strong in a molecule or a molecular ion, would lower the index most along its bonds, and can halve the birefringence.", "The onsets rest on HSE06's gap, which is too narrow in such crystals, and leave out excitons, which lower a real edge and so take back much of that error, or reverse it. In our two tests, that gap lay 0.3 and 0.4 eV above the measured edge of absorption.", "Coordinates of k are in the reciprocal axes of the conventional cell.", "The remaining notes are on the crystal's structure and ground state.", "In a crystal of molecules, the gap in r²SCAN+rVV10 was typically 35 to 45% narrower than by G₀W₀ in our tests."], "values": {"refractive_index_at_long_wavelengths": 1.84, "electronic_permittivity": 3.39, "refractive_index_at_589_nm": 1.89, "refractive_index_at_589_nm_by_polarisation": {"at 6° from a": 1.64, "along b": 1.84, "nearly perpendicular to the ab plane": 2.16}, "birefringence_at_long_wavelengths": 0.446, "birefringence_at_589_nm": 0.52, "abbe_number": 21, "onset_of_direct_absorption_at_1_per_μm_eV": 4.47, "onset_above_band_gap_eV": 0.09, "onset_of_direct_absorption_at_10_per_μm_eV": 4.56, "direct_absorption_at_589_nm_per_μm": 0, "efficiency_of_an_ideal_solar_cell_0.5_μm_thick_by_direct_absorption_percent": 0.0}, "structure": {"cell": {"a": 7.312, "b": 11.081, "c": 8.462, "beta": 111.55}, "sites": [["C", "4e", 0.0606, 0.0428, 0.0698], ["C", "4e", 0.177, 0.6456, 0.0331], ["C", "4e", 0.202, 0.0422, 0.3709], ["C", "4e", 0.2409, 0.6956, 0.1912], ["C", "4e", 0.2481, 0.5262, 0.0297], ["C", "4e", 0.2692, 0.1711, 0.3851], ["C", "4e", 0.3645, 0.0125, 0.6899], ["H", "4e", 0.025, 0.6252, 0.4372], ["H", "4e", 0.0787, 0.6893, 0.9198], ["H", "4e", 0.1925, 0.0694, 0.0453], ["H", "4e", 0.2042, 0.2202, 0.2662], ["H", "4e", 0.207, 0.7156, 0.7272], ["H", "4e", 0.2331, 0.2186, 0.4829], ["H", "4e", 0.4294, 0.1738, 0.4226], ["H", "4e", 0.441, 0.0973, 0.7275], ["N", "4e", 0.1121, 0.5157, 0.733], ["S", "4e", 0.3875, 0.5964, 0.3393]], "relaxed_in": "r²SCAN+rVV10", "starting_structure": "a measured one from the Crystallography Open Database"}, "ground_state": {"method": "r²SCAN+rVV10", "program": "dft", "energy_above_hull_meV_per_atom": 200, "magnetic_order": "none"}, "notes_on_the_results": {"notes": ["Every transition is moved up by 0.83 eV, which makes the least direct gap 4.42 eV, as in HSE06. The band gap in HSE06 is 4.37 eV, and without phonons nothing is absorbed between the two.", "The transition across r²SCAN+rVV10's least direct gap, at a point near k = (0.09, 0, −0.04), is weak: its Kane energy 2|p|²/m is 0.01 eV, as a mean over polarisations. The first transition at that point whose mean Kane energy is 1 eV or more lies 0.15 eV higher.", "Some polarisation reaches 1 per μm at 4.45 eV, and at 4.59 eV all of them do, a spread of 0.14 eV. The first polarisation lies at 38° from c and the last along b, 90° apart.", "Up to 11 eV, the mean ε₂, smoothed by 0.1 eV, has 5 peaks, of which the lowest in energy and the most prominent are 7.1 at 4.9 eV, 1.6 at 7.5 eV, 2.6 at 8.8 eV and 2.7 at 10.4 eV."]}, "run_times": {"this_property": ["HSE06 single point with band energies (68 atoms, 12 k-points, bands at 8 k-points): 18 s on 32 vCPUs (AMD EPYC).", "r²SCAN+rVV10 single point with independent-particle optics (68 atoms, 32 k-points, 253 bands, k·p interpolation between the k-points): 65 s on 16 vCPUs (Intel Xeon).", "r²SCAN+rVV10 single point with independent-particle optics (68 atoms, 32 k-points, 1 k-point for the optics, 101 empty bands): 29 s on 16 vCPUs (Intel Xeon).", "Together these used 35 vCPU-minutes."]}}